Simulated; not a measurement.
{"formula": "SrPd2Al2", "space_group": "I4/mmm", "property": "orbital make-up of the electronic states", "method": {"name": "r²SCAN, with Löwdin's projections of the states", "program": "our DFT code", "known_error": "In our tests on 61 crystals, our DFT code and VASP agreed within 0.05 eV on a centre and 1 point on a share nine times in ten, but another choice of orbitals often changes a share by 10 to 60% of itself, and typically moves a centre by 0.1 eV, or by 0.3 for an early metal's d and 0.7 for a metal's p."}, "notes": ["Our DFT code projects the states on free atoms' orbitals, made orthogonal by Löwdin's method, and our own script averages over energy, so counts and shares are approximate.", "A shell's centre is the mean energy of the middle 80% of its filled states, over all its element's atoms, and its marks are the means around their 10% and 90% points. Its count includes its share of the bonds, so a formally empty shell has one too.", "Energies are from the Fermi level, and states are counted down to −12 eV, or −17 for Al 3p. A shell may have gaps between its marks, so its centre is a mean and needn't be a level. Weight in a distant band can pull a mark far out, and the centre too.", "Densities of states are of both spins, and are converged to about 5%, except beside narrow peaks and in dips. Those at the Fermi level are averaged over about 0.1 eV, so beside a steep edge they take in its tail.", "The rest of the states lies in shells that aren't named, such as most elements' outer s, or in no orbital, as between the atoms. Most metals' empty p shells aren't projected on, so their neighbours' counts and shares take in part of that weight.", "The empty d shell of Sr is projected on for the shares, and not for the counts.", "The d shell of Sr is wide enough to take in part of the neighbours' states, so its weight at the Fermi level can be too high."], "caution": "The crystal's structure or ground state is in some doubt; see the notes after the results.", "values": {"filled_shells": {"Pd 4d": {"electrons_per_atom": 9.4, "centre_eV": -3.61, "lower_mark_eV": -4.7, "upper_mark_eV": -2.5}, "Al 3p": {"electrons_per_atom": 2.2, "centre_eV": -3.18, "lower_mark_eV": -6.5, "upper_mark_eV": -0.4}}, "states_at_the_fermi_level_per_eV_per_atom": 0.44, "mean_states_per_eV_per_atom_in_ranges_from_the_fermi_level": {"−1.5 to 0 eV": 0.41, "−0.3 to 0 eV": 0.45, "0 to 0.3 eV": 0.46, "0 to 1.5 eV": 0.46}, "shares_at_the_fermi_level_percent": {"Al 3p": 44, "Sr 4d": 19, "Pd 4d": 18, "the rest": 19}, "states_at_the_fermi_level_per_eV_per_atom_of_its_element": {"Sr 4d": 0.43, "Pd 4d": 0.2, "Al 3p": 0.48}}, "structure": {"cell": {"a": 4.207, "c": 11.409}, "sites": [["Sr", "2a", 0, 0, 0], ["Pd", "4e", 0, 0, 0.3732], ["Al", "4d", 0, 0.5, 0.25]], "relaxed_in": "r²SCAN", "starting_structure": "a calculated one, made by putting other elements into a structure from the Materials Project or the Crystallography Open Database and relaxing it with the learned potential PET-OMat"}, "ground_state": {"method": "r²SCAN", "program": "our DFT code", "energy_above_hull_meV_per_atom": 32, "magnetic_order": "none"}, "notes_on_the_results": {"notes": ["Within 1.5 eV of the Fermi level the density of states, per eV and atom and averaged over about 0.1 eV, is highest (0.53) at +0.45 eV. Within 1.5 eV of the Fermi level it is lowest (0.31) at −1.25 eV.", "The remaining notes are on the crystal's structure and ground state.", "Another structure of this formula, one from Alexandria in space group P4/nmm, lies 18 meV per atom below the crystal."]}, "run_times": {"this_property": ["Our DFT code, r²SCAN single point with density of states, 2 runs (5 atoms, 9×9×9 k-mesh, 17×17×17 k-mesh for the density of states): 53 s each on 4 vCPUs (Intel Xeon).", "Of these, the runs added for the analysis of the shells (methods run: r²SCAN) used 3.5 vCPU-minutes.", "Of these, the runs added for the analysis of the Fermi level (methods run: r²SCAN) used 3.5 vCPU-minutes.", "A calculation may also rest on runs that weren't added for it."]}}